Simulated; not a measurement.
{"formula": "KBeCl3", "space_group": "C2/m", "property": "Bader charges", "method": {"name": "r²SCAN+rVV10, with Bader's analysis of the density", "program": "our DFT code", "known_error": "In our tests on over 100 crystals, our DFT code's and VASP's mean charges of an element differed by 0.01 e in the median, and by about 0.3 e at most, in perchlorates, where our DFT code's match a calculation with all the electrons."}, "notes": ["A Bader charge is not an oxidation state: in a salt it's usually smaller, and in an alloy it also counts how the atoms share the space.", "Our own script averages the atoms' charges, and gives any maximum of the density on a bond between two like atoms of a non-metal or metalloid to those atoms.", "The remaining notes are on the crystal's structure and ground state.", "The gap of a halide in r²SCAN+rVV10 is typically 25 to 35% too narrow, by our tests."], "caution": "The crystal's structure or ground state is in some doubt; see the notes after the results.", "values": {"mean_charges_e": {"K": 0.88, "Be": 1.72, "Cl": -0.87}, "mean_basin_volumes_Å3": {"K": 21.3, "Be": 1.8, "Cl": 31.3}}, "structure": {"cell": {"a": 10.739, "b": 8.68, "c": 5.028, "beta": 92.1}, "sites": [["K", "4i", 0.1809, 0, 0.7346], ["Be", "4g", 0, 0.3414, 0], ["Cl", "4i", 0.3988, 0, 0.2132], ["Cl", "8j", 0.1136, 0.2156, 0.23]], "relaxed_in": "r²SCAN+rVV10", "starting_structure": "a calculated one from the Alexandria database"}, "ground_state": {"method": "r²SCAN+rVV10", "program": "our DFT code", "energy_above_hull_meV_per_atom": 0, "magnetic_order": "none"}, "notes_on_the_results": {"notes": ["The remaining notes are on the crystal's structure and ground state.", "Learned potentials relaxed some other structures of this formula and put them higher, and DFT didn't calculate them, so one may still be lower."]}, "run_times": {"this_property": ["Our DFT code, r²SCAN+rVV10 single point with Bader charges (10 atoms, 180 k-points): 8 s on 16 vCPUs (Intel Xeon)."]}}